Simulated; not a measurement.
{"formula": "Ba2CaAl2As4", "space_group": "C2/m", "property": "point defect", "of": {"defect": "Al on Ca's site"}, "method": {"name": "HSE06 supercell at one k-point, with the atoms held where r²SCAN+rVV10 left them after a search in PBEsol, and corrected for its size", "program": "VASP 6.6.1, with our DFT code for the band gap and the permittivities, and pydefect 0.10.1 for the correction"}, "notes": ["Charges from +1 to −1 were calculated, in a supercell of 54 atoms whose images lie 11.0 Å apart. There, at one mean-value k-point, away from Γ, VASP relaxed twelve defect structures with PBEsol, and then, with r²SCAN+rVV10, the best at each charge that the defect held. A relaxation stops, often at its first step in the second functional, once it is predicted to gain under 4 meV more in the first or 8 meV in the second, and that gain is counted. One that runs out of steps may have up to 50 meV left. The size correction (after Kumagai and Oba) uses a static permittivity of 15.1 to 17.9 by axis.", "Only the nearest neighbours are listed, so longer bonds may be left out.", "A shallow level's depth isn't the hybrid's own, since the model takes its mass and permittivity from the study in r²SCAN."], "caution": "Some of these results are doubtful; see the notes after them.", "structure": {"cell": {"a": 15.914, "b": 4.129, "c": 7.767, "beta": 109.65}, "sites": [["Ba", "4i", 0.1235, 0, 0.5445], ["Ca", "2a", 0, 0, 0], ["Al", "4i", 0.3296, 0, 0.0231], ["As", "4i", 0.2106, 0, 0.181], ["As", "4i", 0.475, 0, 0.2502]], "relaxed_in": "r²SCAN+rVV10", "starting_structure": "a calculated one from the Alexandria database"}, "values": {"host_band_gap_eV": 0.84, "stable_charges": [1, 0], "transition_levels": [{"charges": "+1/0", "above_valence_band_eV": 0.82, "below_conduction_band_eV": 0.01, "kind": "shallow donor"}]}, "ground_state": {"method": "r²SCAN+rVV10", "program": "our DFT code", "energy_above_hull_meV_per_atom": 5, "magnetic_order": "none"}, "notes_on_the_results": {"notes": ["VASP then ran HSE06 on two of the defect's structures and on the perfect cell, with the atoms held. Those are the states that were stable in r²SCAN or might become so, and the hybrid hasn't tested any other charge. The valence-band top is the perfect cell's highest level, moved by r²SCAN's step from its k-point to the true top, and the gap of 0.8 eV is HSE06's by our DFT code.", "As the Fermi level rises through the gap, the defect's charge goes from +1 to 0. (+1/0) is shallow: no deeper state of its electron was found, and a hydrogen-like model with a calculated band mass of 0.31 free-electron masses binds it by roughly 0.015 eV. No negative state was found to be stable in the gap.", "Counting from the valence-band top, the study from r²SCAN+rVV10's energies, in the same gap, has (+1/0) shallow, about 0.015 eV from the conduction-band bottom by a hydrogen-like model.", "At a charge of +1, it has 5 As at 2.67 to 2.80 Å and 4 Al at 3.27 to 3.61 Å, where Ca had 6 As at 2.95 to 3.17 Å and 4 Al at 3.46 Å (of which 1 As is now 3.52 Å away), and lies 0.3 Å off the site.", "At a charge of −1 the extra electrons spread widely from each of the search's usual starting structures that settled in PBEsol, whose conduction band lies too low. So four distorted starting structures were relaxed again at a k-point where that band lies 0.07 eV higher. None gave a settled structure with those electrons localised in the gap. A DX centre isn't ruled out.", "The remaining notes are on the crystal's structure and ground state.", "At its size, the gap in r²SCAN+rVV10 is typically 20 to 40% too narrow, by our tests, and can be under half the real one."], "on_the_method": {"known_error": "This sort of defect wasn't checked systematically, but donors' levels deeper than 0.1 eV were 0.3 eV from measured ones on average, and anion vacancies' 0.5 eV."}}, "run_times": {"this_property": ["Our DFT code, r²SCAN single point, 2 runs (9 atoms): 9 s (48 k-points) and 16 s (160 k-points) on 4 vCPUs (AMD EPYC).", "Our DFT code, r²SCAN single point with band energies (9 atoms, 96 k-points, bands at 178 k-points): 15 s on 16 vCPUs (AMD EPYC).", "Our DFT code, r²SCAN single point with band energies, 2 runs (9 atoms, 96 k-points): 19 s (bands at 32 k-points) and 19 s (bands at 26 k-points) on 4 vCPUs (AMD EPYC).", "Our DFT code, HSE06 single point with band energies (9 atoms, 80 k-points, bands at 2 k-points): 2.4 min on 16 vCPUs (AMD EPYC).", "Our DFT code, r²SCAN single point with band energies (9 atoms, 80 k-points, bands at 4 k-points): 10 s on 4 vCPUs (AMD EPYC).", "Our DFT code, r²SCAN DFPT Γ-point phonons, permittivity and Born charges with their ground state (9 atoms, 160 k-points, further k-points of its own for the field's response): 95 s on 16 vCPUs (AMD EPYC).", "pydefect, finite-size charge corrections, 11 runs: 2 s each on 4 vCPUs (Intel Xeon), summing to 22 s.", "Its runs, timed or not, include those on the perfect crystal, and the semilocal search for the defect's structures."]}}